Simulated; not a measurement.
{"formula": "Y6PdSe2S3", "space_group": "C2/m", "property": "electric field gradients and quadrupole couplings", "method": {"name": "r²SCAN", "program": "dft", "known_error": "In our tests on 74 crystals, 83 quadrupole couplings of various elements lay typically 10% from the measured ones, and within 25% four times in five, though small ones can be far off."}, "notes": ["The gradients are for atoms at rest. Vzz is the tensor's principal value of largest size. A coupling is the size of eQVzz/h, for the isotope's tabulated quadrupole moment Q (Stone, IAEA, INDC(NDS)-0833, 2021). A site's number counts its element's sites in the structure's order."], "caution": "Some of these results are doubtful; see the notes after them.", "values": {"sites": {"Y1": {"Vzz_1e21_V_per_m2": 0.83, "asymmetry": 0.36}, "Y2": {"Vzz_1e21_V_per_m2": -4.9, "asymmetry": 0.14}, "Y3": {"Vzz_1e21_V_per_m2": 2.71, "asymmetry": 0.63}, "Pd": {"Vzz_1e21_V_per_m2": null}, "Se": {"Vzz_1e21_V_per_m2": 2.26, "asymmetry": 0.26}, "S1": {"Vzz_1e21_V_per_m2": -0.94, "asymmetry": 0.23, "Vzz_axis": "at 66° to its shortest bond (to Y)", "isotope": "33S", "quadrupole_coupling_size_MHz": 1.59, "highest_NQR_line_MHz": 0.8}, "S2": {"Vzz_1e21_V_per_m2": 1.04, "asymmetry": 0.84, "Vzz_axis": "at 60° to its shortest bond (to Y)", "isotope": "33S", "quadrupole_coupling_size_MHz": 1.74, "highest_NQR_line_MHz": 0.968}}}, "structure": {"cell": {"a": 17.509, "b": 3.951, "c": 8.07, "beta": 103.2}, "sites": [["Y", "4i", 0.1633, 0, 0.5954], ["Y", "4i", 0.1675, 0, 0.0739], ["Y", "4i", 0.4968, 0, 0.2445], ["Pd", "2a", 0, 0, 0], ["Se", "4i", 0.3322, 0, 0.6616], ["S", "2c", 0, 0, 0.5], ["S", "4i", 0.33, 0, 0.1659]], "relaxed_in": "r²SCAN", "starting_structure": "a calculated one from the Alexandria database"}, "ground_state": {"method": "r²SCAN", "program": "dft", "energy_above_hull_meV_per_atom": 27, "magnetic_order": "none"}, "notes_on_the_results": {"notes": ["In 10²¹ V/m², Vzz comes out as −9.56 (asymmetry 0.10) at Pd. That isn't given as a value, since it's what is left of large parts that cancel, on which our codes have disagreed.", "By Löwdin's projections, S1's p orbital along the axis of Vzz holds 1.59 electrons, and the two across it 1.58 each on average; S2's p orbital along the axis of Vzz holds 1.57 electrons, and the two across it 1.57 each on average. These counts move charge from anions to cations, so they compare only between sites with like neighbours, and to about 0.03 electron. In our tests an imbalance of under 0.2 electron followed the gradient poorly.", "At Y1, Y2, Y3 and Se, a coarser mesh of k-points may change the gradient by up to a quarter, or by 0.04 × 10²¹ V/m² where it is small.", "Where the asymmetry is near 1, Vzz's sign and axis say little."]}, "run_times": {"this_property": ["r²SCAN single point with electric field gradients, 2 runs (12 atoms): 16 s (405 k-points) and 25 s (756 k-points) on 16 vCPUs (AMD EPYC).", "r²SCAN single point (12 atoms, 405 k-points): 22 s on 16 vCPUs (AMD EPYC).", "Together these used 17 vCPU-minutes."]}}